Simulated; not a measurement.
{"formula": "K2Mn2Br7", "space_group": "P-1", "property": "orbital make-up of the electronic states", "method": {"name": "r²SCAN+U+rVV10 (U = 1.7 eV on Mn), with Löwdin's projections of the states", "program": "our DFT code", "known_error": "In our tests on eleven compounds of Cr to Ni, VASP's U, which acts on other orbitals than our DFT code's, gave the d states 1 to 9 points more of the valence edge, in one made the lowest empty state another band's, and moved the d states' centre up by up to 0.4 eV and the anion's p down by up to 0.6 in the five where those were compared, while another choice of orbitals often changes a share by 10 to 60% of itself."}, "notes": ["Our DFT code projects the states on free atoms' orbitals, made orthogonal by Löwdin's method, and our own script averages over energy, so counts and shares are approximate.", "A shell's centre is the mean energy of the middle 80% of its filled states, over all its element's atoms, and its marks are the means around their 10% and 90% points. Its count includes its share of the bonds, so a formally empty shell has one too.", "Energies are from the valence-band top, and states are counted down to −12 eV, or −17 for K 3p and Br 4p. A shell may have gaps between its marks, so its centre is a mean and needn't be a level. Weight in a distant band can pull a mark far out, and the centre too.", "The U lowers the filled states of the shell that it acts on and raises the empty ones, so these figures depend on its size.", "The shares of the highest filled and the lowest empty state are means over any states that are degenerate with them. Those within 0.3 eV can differ, since a flatter band nearby can outweigh that state.", "The rest of the states lies in shells that aren't named, such as most elements' outer s, or in no orbital, as between the atoms. Most metals' empty p shells aren't projected on, so their neighbours' counts and shares take in part of that weight.", "These states are calculated without spin–orbit coupling, which would split Br 4p.", "The remaining notes are on the crystal's structure and ground state.", "In our tests on five chlorides and bromides, the gap in r²SCAN with a U was up to 1.5 eV too narrow.", "r²SCAN+U+rVV10 can choose the wrong magnetic order, or give one to a crystal that really has none."], "caution": "The crystal's structure or ground state is in some doubt; see the notes after the results.", "structure": {"cell": {"a": 5.97, "b": 7.669, "c": 8.353, "alpha": 69.62, "beta": 89.08, "gamma": 88.39}, "sites": [["K", "2i", 0.2199, 0.5328, 0.2404], ["Mn", "2i", 0.1572, 0.9967, 0.7001], ["Br", "1a", 0, 0, 0], ["Br", "2i", 0.2528, 0.0105, 0.3895], ["Br", "2i", 0.2726, 0.6659, 0.8348], ["Br", "2i", 0.2758, 0.3189, 0.644]], "relaxed_in": "r²SCAN+U+rVV10 (U = 1.7 eV on Mn)", "starting_structure": "a calculated one from the Alexandria database"}, "values": {"filled_shells": {"K 3p": {"electrons_per_atom": 6.0, "centre_eV": -12.23, "lower_mark_eV": -12.3, "upper_mark_eV": -12.2}, "Mn 3d": {"electrons_per_atom": 5.2, "centre_eV": -3.46, "lower_mark_eV": -4.1, "upper_mark_eV": -1.2}, "Br 4p": {"electrons_per_atom": 5.6, "centre_eV": -1.64, "lower_mark_eV": -3.5, "upper_mark_eV": -0.4}}, "shares_within_0.3_eV_of_the_valence_band_top_percent": {"Br 4p": 87, "Mn 3d": 11, "the rest": 2}, "shares_within_0.3_eV_of_the_conduction_band_bottom_percent": {"Br 4p": 74, "Mn 3d": 25, "the rest": 2}, "shares_of_the_highest_filled_state_percent": {"Br 4p": 83, "Mn 3d": 15, "the rest": 3}, "shares_of_the_lowest_empty_state_percent": {"Br 4p": 71, "Mn 3d": 27, "the rest": 2}}, "ground_state": {"method": "r²SCAN+U+rVV10", "program": "our DFT code", "energy_above_hull_meV_per_atom": 92, "magnetic_order": "antiferromagnetic"}, "notes_on_the_results": {"notes": ["The highest energy at which K 3p holds most of the states is −12.11 eV, and the next band begins 7.60 eV above that.", "The remaining notes are on the crystal's structure and ground state.", "The crystal's relaxation began in space group C2/m with 11 atoms in the primitive cell, and didn't keep that symmetry.", "The electrons with a U may settle in several states, and this is the lowest that a search found in this cell."]}, "run_times": {"this_property": ["Our DFT code, r²SCAN+U+rVV10 single point with density of states (22 atoms, 36 k-points, 288-point k-mesh for the density of states, spin-polarised): 5.2 min on 16 vCPUs (Intel Xeon)."]}}